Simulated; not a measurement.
{"formula": "MgFeCrO4", "space_group": "P4_122", "property": "relaxed structure and formation energy", "method": {"name": "r²SCAN+U (U = 2.5 eV on Fe and 1 eV on Cr)", "program": "dft", "known_error": "On oxides and halides with a U in our tests, it missed measured formation enthalpies by 0.03 eV per atom and volumes by 1% on average. Its competing phases and elements may have used any of our builds. Put on one zero, their energies agreed within 0.13 meV per atom in nine of ten, but about one magnetic run in fifty ended in another state."}, "notes": ["A learned potential took the relaxation's first steps, and DFT finished it. No distortion of lower symmetry was looked for, except any that an order of spins or orbitals brings, so the crystal may be unstable against one.", "The hull is built from a list of measured and predicted phases of these elements, in the same method. Most of those were relaxed by a learned potential and then loosely by DFT, which in a few left the potential's cell as it was.", "The energies of the metals with a U, and of O₂, F₂ and Cl₂, each have a shift that is fitted to measured formation enthalpies.", "A label such as O1 counts that element's sites, in the structure's order.", "The formation energy is relative to hcp Mg, Fe's fitted energy, Cr's fitted energy and O₂'s fitted energy.", "In our tests on oxides, the gap in r²SCAN with a U missed measured ones by 0.5 eV on average, and was about as often too wide as too narrow.", "r²SCAN+U can choose the wrong magnetic order, or give one to a crystal that really has none."], "values": {"formation_energy_eV_per_atom": -2.368, "energy_above_hull_meV_per_atom": 0, "band_gap_eV": 2.01, "gap_is_direct": false, "least_direct_gap_eV": 2.02, "density_g_per_cm3": 4.51, "volume_Å3_per_atom": 10.32, "magnetic_order": "ferrimagnetic", "kind_of_order_is_decided_in_this_method": true, "net_moment_μB_per_formula_unit": 2.0, "dimensions_of_bonding": 3, "is_polar": false, "nearest_neighbours_Å": {"Fe–O": 1.9, "Cr–O": 1.97, "Mg–O": 2.05}, "neighbours": {"Mg": "6 O (2 at 2.05, 2 at 2.07 and 2 at 2.08 Å) [MgO₆ octahedron, angles 84 to 96°]", "Fe": "4 O (2 at 1.90 and 2 at 1.92 Å) [FeO₄ tetrahedron]", "Cr": "6 O (2 at 1.97, 2 at 1.98 and 2 at 2.00 Å) [CrO₆ octahedron, angles 84 to 93°]", "O1": "1 Fe at 1.90 Å, 1 Cr at 1.97 Å and 2 Mg at 2.05 and 2.07 Å", "O2": "1 Fe at 1.92 Å, 2 Cr at 1.98 and 2.00 Å and 1 Mg at 2.08 Å"}, "shortest_distances_of_other_pairs_Å": {"Mg–Mg": 2.93, "Mg–Cr": 2.94, "Cr–Cr": 2.96, "Fe–Cr": 3.45, "Mg–Fe": 3.46, "Fe–Fe": 3.59}, "lowest_mixture_of_other_formulas": [{"formula": "MgCr2O4", "space_group": "Fd-3m", "share_of_atoms": 0.5, "formation_energy_eV_per_atom": -2.621, "structure_is_from": "the Materials Project"}, {"formula": "MgFe2O4", "space_group": "P4_122", "share_of_atoms": 0.5, "formation_energy_eV_per_atom": -2.111, "structure_is_from": "the Materials Project"}], "energy_above_that_mixture_meV_per_atom": -2}, "structure": {"cell": {"a": 5.893, "c": 8.322}, "sites": [["Mg", "4a", 0, 0.2479, 0], ["Fe", "4c", 0.2516, 0.2516, 0.375], ["Cr", "4b", 0.5, 0.2476, 0], ["O", "8d", 0.016, 0.2595, 0.7516], ["O", "8d", 0.2587, 0.4862, 0.9881]], "relaxed_in": "r²SCAN+U (U = 2.5 eV on Fe and 1 eV on Cr)", "before_relaxation": {"source": "a calculated one from the Open Quantum Materials Database", "space_group": "P4_122", "cell": {"a": 5.907, "c": 8.319}, "sites": [["Mg", "4a", 0, 0.2466, 0], ["Fe", "4c", 0.2502, 0.2502, 0.375], ["Cr", "4b", 0.5, 0.2475, 0], ["O", "8d", 0.0129, 0.2551, 0.7526], ["O", "8d", 0.2547, 0.4859, 0.9913]]}}, "notes_on_the_results": {"notes": ["Through its 6 O, Mg shares edges with 2 Mg and 4 Cr, and corners with 6 Fe. Through its 4 O, Fe shares corners with 6 Mg and 6 Cr. Through its 6 O, Cr shares edges with 4 Mg and 2 Cr, and corners with 6 Fe.", "Another structure of this formula, one from the Materials Project in space group Imma, lies 23 meV per atom above the crystal.", "Occupations of the d shells' natural orbitals, out of 1 for each spin, with U = 1 eV on Cr and 2.5 eV on Fe: Fe, majority 1.00 × 2, 0.99 × 3 and minority 0.22, 0.21 × 2, 0.12, 0.11; Cr, majority 0.97 × 3, 0.31, 0.30 and minority 0.25 × 2, 0.10 × 3.", "The band gap is indirect, from M to Γ. Both edges of the gap belong to the minority spin. The least direct gap within one spin lies at M."]}, "run_times": {"relaxation_and_ground_state": ["The learned potential PET-OMat, first guess at the structure, which DFT may not use (28 atoms): 16 s on 4 vCPUs (AMD EPYC).", "r²SCAN+U single point, 8 runs (28 atoms): from 29 s (36 k-points, light settings) to 49 s (36 k-points, spin-polarised) on 4 vCPUs (Intel Xeon), summing to 5.4 min.", "r²SCAN+U single point, 29 runs (spin-polarised): from 7 s to 35 s (both of those: 28 atoms, 36 k-points, light settings) on 16 vCPUs, summing to 7.8 min.", "r²SCAN+U relaxation, 2 runs (28 atoms, 36 k-points, spin-polarised, 5 steps): 25 to 27 s each on 16 vCPUs (Intel Xeon).", "r²SCAN+U single point with band energies, 3 runs (28 atoms, 150 k-points, spin-polarised): from 29 s (bands at 65 k-points) to 44 s (bands at 23 k-points) on 16 vCPUs, summing to 1.9 min.", "Together these used 3.2 vCPU-hours."]}}